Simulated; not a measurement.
{"series": "SiH4* → SiH3* + H* on δ-Ni₂Si(100)", "what_changes": "the layer that covers the face", "about": "These values are gathered from the members' own records, and the series may have further members that aren't given here. A pair of members is compared in the methods that have both. The methods disagree on it if two put it in opposite orders, each by more than any stated margin, and it's otherwise too close to tell if one is within that margin. Signs are counted likewise. A percentage is null where the mean size is within the margin. Agreement between methods doesn't show that they're right.", "quantities": [{"quantity": "the top above the free molecule, in eV", "methods_and_checks": ["Plane-wave PAW DFT. rev-vdW-DF2 made the structures and vibrations, from starts that learned potentials proposed, and r²SCAN+rVV10, optB88-vdW and RPBE are single points on those structures. optB88-vdW is close kin to rev-vdW-DF2, so their agreement shows little. RPBE has no dispersion, so it binds large fragments too weakly, to the slab and to each other. A star marks what is adsorbed. Energies are electronic, with no zero-point energy unless they say so. PET-MAD ran with D3 dispersion. A covered cell keeps its whole layer, and no barrier to getting through that is counted. Against 15 barriers of small molecules on Ru, Rh, Ir and NiAl, derived from measurements (three are those of functionals that match molecular beams, one of them RPBE), the mean absolute error was 0.41 eV (46% of the mean size) in rev-vdW-DF2, 0.50 (55%) in r²SCAN+rVV10, 0.35 (39%) in optB88-vdW and 0.16 (18%) in RPBE. On average rev-vdW-DF2 put the 7 from the gas 0.56 eV (77%) too low, the 5 splittings on the surface 0.29 eV (31%) too low and the 3 recombinations 0.28 eV (22%) too high. In rev-vdW-DF2, 29 differences between them of over 0.2 eV (0.87 on average) were 58% off, and 86% had the right sign. So rev-vdW-DF2 missed our pass mark (0.2 eV and 25%, with differences under 50% off and 85% right in sign). RPBE met it. Trends between faces are barely tested. No measured case had a halogen, a precursor or a large ligand, or was on Mo or a silicide. That check is of clean faces. Among spectators only two values were checked, water's binding among O on Ru and CO's barrier to burning among O on Rh (with 0.44 of a layer, against the measured 0.5), and the mean absolute error was 0.18 eV (20% of the mean size) in rev-vdW-DF2, 0.33 (37%) in r²SCAN+rVV10, 0.18 (21%) in optB88-vdW and 0.27 (30%) in RPBE. These are too few for a pass."], "members": [{"member": "none", "rev-vdW-DF2": -1.6, "r²SCAN+rVV10": -1.86, "optB88-vdW": -1.46, "RPBE": -1.08}, {"member": "(EtCp)*, 3 in the cell, or 1.9 a nm² (EtCp is ethylcyclopentadienyl, C7H9)", "note": "Its own record lists doubts.", "rev-vdW-DF2": -1.29, "r²SCAN+rVV10": -1.49, "optB88-vdW": -1.26, "RPBE": -0.48}, {"member": "CH2CHCH2*, 3 in the cell, or 2.9 a nm²", "note": "In DFT a rough band between a minimum of the reactants and one of the products showed no saddle above both, so the top is the highest minimum on it. Its own record lists doubts. ", "rev-vdW-DF2": -1.23, "r²SCAN+rVV10": -1.49, "optB88-vdW": -1.13, "RPBE": -0.42}, {"member": "PF3*, 3 in the cell, or 2.9 a nm²", "note": "Its own record lists doubts.", "rev-vdW-DF2": -1.63, "r²SCAN+rVV10": -1.93, "optB88-vdW": -1.52, "RPBE": -0.85}, {"member": "CO*, 6 in the cell, or 5.7 a nm²", "note": "In DFT a rough band between a minimum of the reactants and one of the products showed no saddle above both, so the top is the highest minimum on it. Its own record lists doubts. ", "rev-vdW-DF2": -1.27, "r²SCAN+rVV10": -1.51, "optB88-vdW": -1.18, "RPBE": -0.54}, {"member": "Cl*, 6 in the cell, or 5.7 a nm²", "rev-vdW-DF2": -1.05, "r²SCAN+rVV10": -1.39, "optB88-vdW": -0.89, "RPBE": -0.16}, {"member": "Si*, 14 in the cell, or 13.4 a nm²", "note": "Its own record lists doubts.", "rev-vdW-DF2": 0.3, "r²SCAN+rVV10": 0.14, "optB88-vdW": 0.38, "RPBE": 0.83}], "agreement": {"margin": 0.05, "all methods but RPBE": {"on_each_member's_sign": {"agree": 7, "disagree": 0}, "on_each_pair's_order": {"agree": 17, "disagree": 0, "too_close_to_tell": 4}}, "all methods": {"on_each_member's_sign": {"agree": 7, "disagree": 0}, "on_each_pair's_order": {"agree": 17, "disagree": 2, "too_close_to_tell": 2}}, "r²SCAN+rVV10 against rev-vdW-DF2": {"on_each_member's_sign": {"agree": 7, "disagree": 0}, "on_each_pair's_order": {"agree": 17, "disagree": 0, "too_close_to_tell": 4}, "mean_difference": -0.251, "mean_absolute_difference_as_percent_of_the_mean_size": 21.0, "mean_absolute_difference_in_changes_between_members_as_percent_of_their_mean_size": 10.9}, "optB88-vdW against rev-vdW-DF2": {"on_each_member's_sign": {"agree": 7, "disagree": 0}, "on_each_pair's_order": {"agree": 18, "disagree": 0, "too_close_to_tell": 3}, "mean_difference": 0.101, "mean_absolute_difference_as_percent_of_the_mean_size": 8.5, "mean_absolute_difference_in_changes_between_members_as_percent_of_their_mean_size": 7.6}, "RPBE against rev-vdW-DF2": {"on_each_member's_sign": {"agree": 7, "disagree": 0}, "on_each_pair's_order": {"agree": 18, "disagree": 0, "too_close_to_tell": 3}, "mean_difference": 0.724, "mean_absolute_difference_as_percent_of_the_mean_size": 60.6, "mean_absolute_difference_in_changes_between_members_as_percent_of_their_mean_size": 25.2}}}]}